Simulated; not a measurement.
{"formula": "Sm2Cr2Fe15", "space_group": "R-3m", "property": "magnetic moments under pressure", "method": {"name": "r²SCAN, from cells of slightly less and more volume with the shape and atoms relaxed, at 0 K", "program": "our DFT code", "known_error": "In our tests of r²SCAN on three strongly magnetic metals, the net moment's fall with pressure was within 12% of the measured one in two of them, but three times too small in YFe₂, and in 29 crystals whose d ln m/d ln V was 1 or more, another meta-GGA found no magnetic order in half, and typically differed by a factor of two in the rest; none of those tests used our PAW files with 4f in the core."}, "notes": ["The remaining notes are on the crystal's structure and ground state.", "Sm is calculated as trivalent, with its 4f electrons held in the core, so their moment and levels are left out. Its PAW file is pslibrary's, regenerated with an added f projector that was set by agreement with VASP.", "r²SCAN puts the magnetic metals Cr, Fe and Co too low in energy beside many of their compounds, so one that has been made can seem unstable, most of all where that element is among its competing phases.", "r²SCAN can give a metal moments that are too large, or that the real one lacks, and can choose the wrong order."], "caution": "The crystal's structure or ground state is in some doubt; see the notes after the results.", "structure": {"cell": {"a": 8.602, "c": 12.393}, "sites": [["Sm", "6c", 0, 0, 0.3393], ["Cr", "6c", 0, 0, 0.0789], ["Fe", "9d", 0.5, 0, 0.5], ["Fe", "18f", 0.3008, 0, 0], ["Fe", "18h", 0.1659, 0.8341, 0.1738]], "relaxed_in": "r²SCAN", "starting_structure": "a calculated one from the Materials Project"}, "values": {"log_moment_slope_with_log_volume": 0.6, "hydrostatic_bulk_modulus_GPa": 133}, "ground_state": {"method": "r²SCAN", "program": "our DFT code", "energy_above_hull_meV_per_atom": 106, "magnetic_order_without_4f_moments": "ferrimagnetic"}, "notes_on_the_results": {"notes": ["With 2% less and more volume (steps of 0.02 in ln V), and the shape and atoms relaxed, in the same magnetic order, the pressure changes by +2.78 and −2.54 GPa, which is a bulk modulus of 133 GPa. Each 1% of volume changes a by 0.37% and c by 0.26%.", "The integral of the spin density's size, which is 2.48 μB per atom, changes by −1.24% when squeezed and by +1.18% when stretched, so d ln m/d ln V is 0.60. The net moment changes by −0.381 and +0.386 μB per formula unit.", "The remaining notes are on the crystal's structure and ground state.", "The search of magnetic orders also led to another form, with space group R-3m and 14.20 Å³ per atom, which is 7 meV per atom lower, and which the energy above the hull doesn't count."]}, "run_times": {"this_property": ["Our DFT code, r²SCAN relaxation in a fixed cell, 5 runs (19 atoms, 400 k-points, spin-polarised): from 53 s (3 steps) to 3.0 min (5 steps) on 16 vCPUs, summing to 11 min."]}}